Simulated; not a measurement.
{"formula": "Ba2SnRuO6", "space_group": "Fm-3m", "property": "altermagnetism and spin splitting", "method": {"name": "r²SCAN", "program": "dft", "known_error": "Its classing of a given order agreed with a second analysis for all 137 antiferromagnets in our tests, so it is as sure as the calculated order and structure."}, "notes": ["These values belong to the calculated collinear order, which may well not be the real one, and another order would have others.", "The values leave out spin–orbit coupling.", "The remaining notes are on the crystal's structure and ground state.", "Without a U, r²SCAN can turn an insulating oxide or halide with moments into a metal.", "The magnetic orders were compared without spin–orbit coupling, which is strong on Ru, and can change which is lowest.", "r²SCAN can give a metal moments that are too large, or that the real one lacks, and can choose the wrong order."], "caution": "The crystal's structure or ground state is in some doubt; see the notes after the results.", "structure": {"cell": {"a": 8.164}, "sites": [["Ba", "8c", 0.25, 0.25, 0.25], ["Sn", "4a", 0, 0, 0], ["Ru", "4b", 0.5, 0.5, 0.5], ["O", "24e", 0.2525, 0, 0]], "relaxed_in": "r²SCAN", "starting_structure": "a calculated one from the Alexandria database"}, "values": {"is_altermagnet": false, "largest_spin_moment_within_a_sphere_μB": 1.11}, "ground_state": {"method": "r²SCAN", "program": "dft", "energy_above_hull_meV_per_atom": 61, "magnetic_order": "antiferromagnetic"}, "notes_on_the_results": {"notes": ["In the calculated order, spins are opposed in 2/3 of the Ru–Ru pairs at 5.77 Å and in none at 8.16 Å. The real crystal's pattern can be another.", "It isn't an altermagnet, since a translation takes one spin's atoms to the other's, which makes the two spins' bands the same at every k-point. None of the orders that were searched is one.", "The remaining notes are on the crystal's structure and ground state.", "In its magnetic order, a distortion strains the crystal by up to 1.2% and shifts atoms by up to 0.04 Å, which is averaged out in the structure that is given."]}}